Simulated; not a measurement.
{"formula": "EuIn2As2", "space_group": "P6_3/mmc", "property": "the elastic constants, and the bulk, shear and Young's moduli, in a hybrid", "method": {"name": "small strains in a hybrid, starting from the crystal as relaxed in B3LYP", "program": "dft", "run_in": "B3LYP", "as_run": ["The DFT code strained the relaxed crystal in B3LYP. Its stresses aren't corrected for its coarse k-mesh, since r²SCAN may not hold this insulator's state."], "in_general": "The crystal is strained slightly along each independent direction, in the hybrid that relaxed it and its own magnetic order. Each cell's atoms are relaxed on a coarse k-mesh, and r²SCAN's change of stress on a fine one corrects for that, except in a magnetic or correlated insulator, or where a strain nearly closes r²SCAN's gap. The moduli are Hill's means at 0 K. The DFT code relaxes the crystal and each strained cell's atoms, and gives the stresses. Our own scripts combine them and fit the constants."}, "caution": "Some of these results are doubtful; see the notes after them.", "values": {"bulk_modulus_in_GPa": 43, "shear_modulus_in_GPa": 30, "Young's_modulus_in_GPa": 74}, "structure": {"cell": {"a": 4.32, "c": 18.308}, "sites": [["Eu", "2a", 0, 0, 0], ["In", "4f", "1/3", "2/3", 0.1724], ["As", "4f", "1/3", "2/3", 0.6078]], "relaxed_in": "B3LYP", "starting_structure": "a measured one from the Crystallography Open Database"}, "notes_on_the_results": {"notes": ["The DFT code strained the relaxed crystal in B3LYP. Its stresses aren't corrected for its coarse k-mesh, since r²SCAN may not hold this insulator's state.", "Elastic constants in GPa (atoms relaxed under strains of about 1%, x along a and y in the plane of a and b): C₁₁ = 84.5, C₁₂ = 19.5, C₁₃ = 25.1, C₃₃ = 82.9, C₄₄ = 29.1.", "A polycrystal, by Hill's mean: bulk modulus 43.5 GPa, shear modulus 30.2 GPa, Young's modulus 73.6 GPa, Poisson's ratio 0.22."]}, "run_times": {"this_calculation": ["B3LYP relaxation in a fixed cell for the elastic constants, 5 runs (10 atoms, 72 k-points, spin-polarised): from 1.8 min to 9.3 min (both of those: 3 steps) on 16 vCPUs, summing to 23 min."]}}